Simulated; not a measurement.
{"formula": "Ba2CuSn2F14", "space_group": "C2/c", "property": "Mössbauer parameters", "of": {"nucleus": "119Sn"}, "method": {"name": "r²SCAN", "program": "dft", "known_error": "In our tests its isomer shifts missed 27 measured ones by 0.12 mm/s on average, and its splittings were typically a quarter off, and too large for tin(II)."}, "notes": ["The parameters are for atoms at rest. Velocities are for the γ ray of 23.87 keV. They are calculated without the U, on the structure and in the magnetic order that r²SCAN+U gave. The splitting has the sign of eQVzz, for the excited level's tabulated quadrupole moment Q of −132 mb (Stone, IAEA, INDC(NDS)-0833, 2021).", "The hyperfine field rests on the calculated magnetic order, leaves out its orbital and dipolar parts, and isn't given as a value. At Sb in Pd₂MnSb it was 15% too large (Phys. Rev. C 13, OSTI 7362589).", "The isomer shift is against CaSnO₃ or SnO₂, from the density at the nucleus by a straight line that is fitted to the measured shifts of 27 sites. How well it ranks similar crystals hasn't been tested.", "Spin–orbit coupling is left out, which can move the gradients at and beside Sn. In our tests it moved some heavy elements' by next to nothing, and Bi's in Bi₂Se₃ by over half.", "The gradients are those of the magnetic state, whose order, uneven filling of the orbitals or slight distortion can give a site a gradient or an asymmetry that the structure's symmetry forbids.", "The remaining notes are on the crystal's structure and ground state.", "In our tests on five chlorides and bromides, the gap in r²SCAN with a U was up to 1.5 eV too narrow. We have tested no fluoride, whose gap may be several eV too narrow.", "r²SCAN+U can choose the wrong magnetic order, or give one to a crystal that really has none."], "caution": "The crystal's structure or ground state is in some doubt; see the notes after the results.", "structure": {"cell": {"a": 14.222, "b": 5.304, "c": 15.369, "beta": 92.8}, "sites": [["Ba", "8f", 0.1837, 0.4351, 0.1233], ["Cu", "4a", 0, 0, 0], ["Sn", "8f", 0.1173, 0.479, 0.3723], ["F", "8f", 0.0115, 0.437, 0.661], ["F", "8f", 0.0614, 0.0796, 0.103], ["F", "8f", 0.0797, 0.3189, 0.4844], ["F", "8f", 0.1345, 0.1825, 0.301], ["F", "8f", 0.1319, 0.2085, 0.9446], ["F", "8f", 0.1794, 0.3303, 0.7794], ["F", "8f", 0.2521, 0.0825, 0.5783]], "relaxed_in": "r²SCAN+U (U = 3 eV on Cu)", "starting_structure": "a calculated one from the Materials Project"}, "values": {"sites": {"Sn": {"isomer_shift_mm_per_s": -0.23, "quadrupole_splitting_mm_per_s": -0.63, "Vzz_1e21_V_per_m2": 7.2, "asymmetry": 0.56, "Vzz_axis": "at 86° to its shortest bond (to F)", "contact_hyperfine_field_T": null}}}, "ground_state": {"method": "r²SCAN+U", "program": "dft", "energy_above_hull_meV_per_atom": 65, "magnetic_order": "ferromagnetic", "kind_of_order_is_decided_in_this_method": false}, "notes_on_the_results": {"notes": ["At Sn the calculation gives a contact hyperfine field of +0.6 T, counted as positive along the crystal's net spin moment.", "By Löwdin's projections, Sn's valence shell holds 0.71 s and 1.22 p electrons, of which the p orbital along the axis of Vzz holds 0.40 electrons, and the two across it 0.41 each on average. These counts move charge from anions to cations, so they compare only between sites with like neighbours, and to about 0.03 electron. In our tests an imbalance of under 0.2 electron followed the gradient poorly. In a few test crystals an s electron was worth about +3.6 mm/s of shift, and a p electron −0.4.", "The remaining notes are on the crystal's structure and ground state.", "The magnetic order is undecided, since the lowest states are too close to rank with confidence.", "The electrons with a U may settle in several states, and this is the lowest that a search found in this cell."]}, "run_times": {"this_property": ["r²SCAN single point, 3 runs (38 atoms, spin-polarised): from 42 s (24 k-points) to 1.8 min (80 k-points) on 16 vCPUs (AMD EPYC), summing to 4.2 min.", "r²SCAN single point with electric field gradients (38 atoms, 80 k-points, spin-polarised): 88 s on 16 vCPUs (AMD EPYC).", "Together these used 91 vCPU-minutes."]}}